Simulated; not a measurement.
{"material": "amorphous BeHfO₃ on GaN", "family": "amorphous insulators on GaN and silicon carbide", "design": {"channel": "GaN", "host": "Be", "guest": "Hf", "share": 0.5, "nitrogen": 0}, "what": "one periodic stack of amorphous BeHfO₃ and GaN(0001), with two interfaces", "formula": "Be24Ga120Hf24H18N120O81", "method": "Quenched from the melt with the learned potential PET-MAD, and partly relaxed in r²SCAN with the channel's inner planes held. The barriers use this stack's line-up, HSE06 edges for the channel, and dielectric-dependent PBE0 edges for the vibrating glass. The channel is two mirrored halves, whose backs are capped with hydrogen and face each other across a gap.", "check_against_measurements": {"summary": "Barriers for holes were compared with 18 photoemission values from three groups, mostly of simple oxides on GaN. A change of insulator within one group's values was 0.63 eV off, against 1.03 eV for predicting no change, but among the metal oxides alone it was hardly better than predicting no change. Barriers for electrons failed the same check (1.6 eV off, no better than no change), and oxynitrides, the interface's own dipole and the other properties are unchecked.", "properties": {"barrier for holes": {"bar": "missed, with an error in a change of 0.63 eV, where 0.5 was allowed and predicting no change gives 1.03", "least_change_taken_as_resolved": "0.65 eV"}}, "failed": {"barrier for electrons": "an error in a change of 1.63 eV, against a bar of 0.50 and 1.60 for predicting no change"}}, "known_limit": "Against 12 measured cases on GaN and SiC, ten of this method's conduction edges were within about 0.8 eV, as often high as low. MgO's was about 3 eV too low, and that of an oxide of Al and Ti 1.5 eV too high. So a change in the barrier for electrons between insulators was no better than predicting none.", "caveats": ["By our own rule, a cell is partly crystallised if its cations' strongest Bragg peak is over half a perfect crystal's. Glassy ones have 0.15 to 0.4 of it, and some lie between.", "The hybrid's gaps of these glasses can miss those of real films by about 2 eV either way. Silica's is 9.9 eV against a measured 8.9 (Afanas'ev and Stesmans, 2000), and MgO's barriers on GaN are 2.3 eV for holes and 0.1 for electrons, against a measured 1.2 and 2.8 (Supardan and colleagues, 2019)."], "against_photoemission": "This very pair wasn't compared. In the check's HfO₂ on GaN, the barrier for holes is 0.31 eV above the median of 2 series of measurements (whose values span 1.3 eV). This design may miss by another amount.", "quench_ps": 13.8, "partly_crystallised": false, "strongest_bragg_peak_of_the_cations": 0.235, "barriers_ev": {"electrons": 2.281, "holes": 1.11}, "r2scan_gap_at_one_k_point_ev": 2.224, "largest_force_left_ev_angstrom": 0.035, "structure_from_learned_potential": {"lattice_angstrom": [[9.567, 5.524, 0.0], [-9.567, 5.524, 0.0], [0.0, 0.0, 45.12]], "sites_fractional": [["Ga", 0.9959, 0.4933, 0.6225], ["Ga", 0.1639, 0.8319, 0.6198], ["Ga", 0.9944, 0.9928, 0.6242], ["Ga", 0.1659, 0.3318, 0.6212], ["Ga", 0.3353, 0.6591, 0.6216], ["Ga", 0.3379, 0.1678, 0.6218], ["Ga", 0.4971, 0.4925, 0.6228], ["Ga", 0.6637, 0.8313, 0.6235], ["Ga", 0.4952, 0.992, 0.6219], ["Ga", 0.6683, 0.3323, 0.6192], ["Ga", 0.8328, 0.6575, 0.6233], ["Ga", 0.8328, 0.1602, 0.6212], ["N", 0.1663, 0.6621, 0.6095], ["N", 0.3333, 0.9988, 0.6071], ["N", 0.1644, 0.1611, 0.6099], ["N", 0.3335, 0.4935, 0.6067], ["N", 0.4988, 0.8289, 0.6073], ["N", 0.5007, 0.3315, 0.6063], ["N", 0.6654, 0.6632, 0.6105], ["N", 0.8307, 0.9933, 0.6077], ["N", 0.6642, 0.1598, 0.6087], ["N", 0.8359, 0.4979, 0.6061], ["N", 0.9945, 0.8286, 0.6075], ["N", 0.9981, 0.3289, 0.6069], ["Ga", 0.1665, 0.6655, 0.5649], ["Ga", 0.3339, 0.0004, 0.5641], ["Ga", 0.1659, 0.1654, 0.5652], ["Ga", 0.3337, 0.4991, 0.564], ["Ga", 0.5003, 0.8329, 0.5643], ["Ga", 0.4998, 0.3335, 0.5638], ["Ga", 0.6667, 0.6663, 0.5656], ["Ga", 0.8331, 0.9987, 0.5646], ["Ga", 0.6664, 0.1653, 0.5645], ["Ga", 0.8344, 0.5007, 0.5637], ["Ga", 0.9985, 0.8328, 0.5645], ["Ga", 0.9998, 0.3331, 0.5641], ["N", 0.0, 0.5, 0.5501], ["N", 0.1667, 0.8333, 0.5501], ["N", 0.0, 0.0, 0.5501], ["N", 0.1667, 0.3333, 0.5501], ["N", 0.3333, 0.6667, 0.5501], ["N", 0.3333, 0.1667, 0.5501], ["N", 0.5, 0.5, 0.5501], ["N", 0.6667, 0.8333, 0.5501], ["N", 0.5, 0.0, 0.5501], ["N", 0.6667, 0.3333, 0.5501], ["N", 0.8333, 0.6667, 0.5501], ["N", 0.8333, 0.1667, 0.5501], ["Ga", 0.0, 0.5, 0.5067], ["Ga", 0.1667, 0.8333, 0.5067], ["Ga", 0.0, 0.0, 0.5067], ["Ga", 0.1667, 0.3333, 0.5067], ["Ga", 0.3333, 0.6667, 0.5067], ["Ga", 0.3333, 0.1667, 0.5067], ["Ga", 0.5, 0.5, 0.5067], ["Ga", 0.6667, 0.8333, 0.5067], ["Ga", 0.5, 0.0, 0.5067], ["Ga", 0.6667, 0.3333, 0.5067], ["Ga", 0.8333, 0.6667, 0.5067], ["Ga", 0.8333, 0.1667, 0.5067], ["N", 0.1667, 0.6667, 0.4925], ["N", 0.3333, 1.0, 0.4925], ["N", 0.1667, 0.1667, 0.4925], ["N", 0.3333, 0.5, 0.4925], ["N", 0.5, 0.8333, 0.4925], ["N", 0.5, 0.3333, 0.4925], ["N", 0.6667, 0.6667, 0.4925], ["N", 0.8333, 1.0, 0.4925], ["N", 0.6667, 0.1667, 0.4925], ["N", 0.8333, 0.5, 0.4925], ["N", 0.0, 0.8333, 0.4925], ["N", 1.0, 0.3333, 0.4925], ["Ga", 0.1667, 0.6667, 0.4492], ["Ga", 0.3333, 1.0, 0.4492], ["Ga", 0.1667, 0.1667, 0.4492], ["Ga", 0.3333, 0.5, 0.4492], ["Ga", 0.5, 0.8333, 0.4492], ["Ga", 0.5, 0.3333, 0.4492], ["Ga", 0.6667, 0.6667, 0.4492], ["Ga", 0.8333, 1.0, 0.4492], ["Ga", 0.6667, 0.1667, 0.4492], ["Ga", 0.8333, 0.5, 0.4492], ["Ga", 0.0, 0.8333, 0.4492], ["Ga", 1.0, 0.3333, 0.4492], ["N", 0.0, 0.5, 0.435], ["N", 0.1667, 0.8333, 0.435], ["N", 0.0, 0.0, 0.435], ["N", 0.1667, 0.3333, 0.435], ["N", 0.3333, 0.6667, 0.435], ["N", 0.3333, 0.1667, 0.435], ["N", 0.5, 0.5, 0.435], ["N", 0.6667, 0.8333, 0.435], ["N", 0.5, 0.0, 0.435], ["N", 0.6667, 0.3333, 0.435], ["N", 0.8333, 0.6667, 0.435], ["N", 0.8333, 0.1667, 0.435], ["Ga", 0.0, 0.5, 0.3916], ["Ga", 0.1667, 0.8333, 0.3916], ["Ga", 0.0, 0.0, 0.3916], ["Ga", 0.1667, 0.3333, 0.3916], ["Ga", 0.3333, 0.6667, 0.3916], ["Ga", 0.3333, 0.1667, 0.3916], ["Ga", 0.5, 0.5, 0.3916], ["Ga", 0.6667, 0.8333, 0.3916], ["Ga", 0.5, 0.0, 0.3916], ["Ga", 0.6667, 0.3333, 0.3916], ["Ga", 0.8333, 0.6667, 0.3916], ["Ga", 0.8333, 0.1667, 0.3916], ["N", 0.1667, 0.6667, 0.3774], ["N", 0.3333, 1.0, 0.3774], ["N", 0.1667, 0.1667, 0.3774], ["N", 0.3333, 0.5, 0.3774], ["N", 0.5, 0.8333, 0.3774], ["N", 0.5, 0.3333, 0.3774], ["N", 0.6667, 0.6667, 0.3774], ["N", 0.8333, 1.0, 0.3774], ["N", 0.6667, 0.1667, 0.3774], ["N", 0.8333, 0.5, 0.3774], ["N", 0.0, 0.8333, 0.3774], ["N", 1.0, 0.3333, 0.3774], ["H", 0.3333, 1.0, 0.3548], ["H", 0.1667, 0.1667, 0.3548], ["H", 0.3333, 0.5, 0.3548], ["H", 0.5, 0.8333, 0.3548], ["H", 0.6667, 0.6667, 0.3548], ["H", 0.6667, 0.1667, 0.3548], ["H", 0.8333, 0.5, 0.3548], ["H", 0.0, 0.8333, 0.3548], ["H", 1.0, 0.3333, 0.3548], ["Ga", 0.0027, 0.4998, 0.9999], ["Ga", 0.1729, 0.8355, 0.9995], ["Ga", 0.014, 0.0061, 0.0004], ["Ga", 0.1665, 0.3324, 0.9997], ["Ga", 0.3358, 0.6719, 1.0], ["Ga", 0.3451, 0.1731, 0.0012], ["Ga", 0.5004, 0.504, 0.9994], ["Ga", 0.6763, 0.8521, 0.0007], ["Ga", 0.5013, 0.0003, 0.0001], ["Ga", 0.672, 0.335, 0.0028], ["Ga", 0.8396, 0.6719, 0.001], ["Ga", 0.8221, 0.1484, 0.0008], ["N", 0.1672, 0.6668, 0.0143], ["N", 0.3351, 0.0019, 0.0149], ["N", 0.1772, 0.1736, 0.0139], ["N", 0.331, 0.5021, 0.0136], ["N", 0.5018, 0.8344, 0.0144], ["N", 0.5077, 0.3422, 0.0153], ["N", 0.6701, 0.6756, 0.0117], ["N", 0.85, 0.0019, 0.0167], ["N", 0.6662, 0.1637, 0.0153], ["N", 0.84, 0.5051, 0.015], ["N", 0.0077, 0.8378, 0.0142], ["N", 0.9935, 0.3258, 0.0122], ["Ga", 0.1667, 0.667, 0.0575], ["Ga", 0.3334, 1.0, 0.0577], ["Ga", 0.168, 0.1675, 0.0575], ["Ga", 0.333, 0.5004, 0.0572], ["Ga", 0.4998, 0.8333, 0.0577], ["Ga", 0.5008, 0.3346, 0.058], ["Ga", 0.6669, 0.6679, 0.0567], ["Ga", 0.8357, 0.0002, 0.0588], ["Ga", 0.6663, 0.1658, 0.0581], ["Ga", 0.8348, 0.5009, 0.0579], ["Ga", 0.0016, 0.8344, 0.0575], ["Ga", 0.9989, 0.3321, 0.0569], ["N", 0.0, 0.5, 0.0717], ["N", 0.1667, 0.8333, 0.0717], ["N", 0.0, 0.0, 0.0717], ["N", 0.1667, 0.3333, 0.0717], ["N", 0.3333, 0.6667, 0.0717], ["N", 0.3333, 0.1667, 0.0717], ["N", 0.5, 0.5, 0.0717], ["N", 0.6667, 0.8333, 0.0717], ["N", 0.5, 0.0, 0.0717], ["N", 0.6667, 0.3333, 0.0717], ["N", 0.8333, 0.6667, 0.0717], ["N", 0.8333, 0.1667, 0.0717], ["Ga", 0.0, 0.5, 0.1151], ["Ga", 0.1667, 0.8333, 0.1151], ["Ga", 0.0, 0.0, 0.1151], ["Ga", 0.1667, 0.3333, 0.1151], ["Ga", 0.3333, 0.6667, 0.1151], ["Ga", 0.3333, 0.1667, 0.1151], ["Ga", 0.5, 0.5, 0.1151], ["Ga", 0.6667, 0.8333, 0.1151], ["Ga", 0.5, 0.0, 0.1151], ["Ga", 0.6667, 0.3333, 0.1151], ["Ga", 0.8333, 0.6667, 0.1151], ["Ga", 0.8333, 0.1667, 0.1151], ["N", 0.1667, 0.6667, 0.1293], ["N", 0.3333, 1.0, 0.1293], ["N", 0.1667, 0.1667, 0.1293], ["N", 0.3333, 0.5, 0.1293], ["N", 0.5, 0.8333, 0.1293], ["N", 0.5, 0.3333, 0.1293], ["N", 0.6667, 0.6667, 0.1293], ["N", 0.8333, 1.0, 0.1293], ["N", 0.6667, 0.1667, 0.1293], ["N", 0.8333, 0.5, 0.1293], ["N", 0.0, 0.8333, 0.1293], ["N", 1.0, 0.3333, 0.1293], ["Ga", 0.1667, 0.6667, 0.1727], ["Ga", 0.3333, 1.0, 0.1727], ["Ga", 0.1667, 0.1667, 0.1727], ["Ga", 0.3333, 0.5, 0.1727], ["Ga", 0.5, 0.8333, 0.1727], ["Ga", 0.5, 0.3333, 0.1727], ["Ga", 0.6667, 0.6667, 0.1727], ["Ga", 0.8333, 1.0, 0.1727], ["Ga", 0.6667, 0.1667, 0.1727], ["Ga", 0.8333, 0.5, 0.1727], ["Ga", 0.0, 0.8333, 0.1727], ["Ga", 1.0, 0.3333, 0.1727], ["N", 0.0, 0.5, 0.1869], ["N", 0.1667, 0.8333, 0.1869], ["N", 0.0, 0.0, 0.1869], ["N", 0.1667, 0.3333, 0.1869], ["N", 0.3333, 0.6667, 0.1869], ["N", 0.3333, 0.1667, 0.1869], ["N", 0.5, 0.5, 0.1869], ["N", 0.6667, 0.8333, 0.1869], ["N", 0.5, 0.0, 0.1869], ["N", 0.6667, 0.3333, 0.1869], ["N", 0.8333, 0.6667, 0.1869], ["N", 0.8333, 0.1667, 0.1869], ["Ga", 0.0, 0.5, 0.2302], ["Ga", 0.1667, 0.8333, 0.2302], ["Ga", 0.0, 0.0, 0.2302], ["Ga", 0.1667, 0.3333, 0.2302], ["Ga", 0.3333, 0.6667, 0.2302], ["Ga", 0.3333, 0.1667, 0.2302], ["Ga", 0.5, 0.5, 0.2302], ["Ga", 0.6667, 0.8333, 0.2302], ["Ga", 0.5, 0.0, 0.2302], ["Ga", 0.6667, 0.3333, 0.2302], ["Ga", 0.8333, 0.6667, 0.2302], ["Ga", 0.8333, 0.1667, 0.2302], ["N", 0.1667, 0.6667, 0.2444], ["N", 0.3333, 1.0, 0.2444], ["N", 0.1667, 0.1667, 0.2444], ["N", 0.3333, 0.5, 0.2444], ["N", 0.5, 0.8333, 0.2444], ["N", 0.5, 0.3333, 0.2444], ["N", 0.6667, 0.6667, 0.2444], ["N", 0.8333, 1.0, 0.2444], ["N", 0.6667, 0.1667, 0.2444], ["N", 0.8333, 0.5, 0.2444], ["N", 0.0, 0.8333, 0.2444], ["N", 1.0, 0.3333, 0.2444], ["H", 0.3333, 1.0, 0.267], ["H", 0.1667, 0.1667, 0.267], ["H", 0.3333, 0.5, 0.267], ["H", 0.5, 0.8333, 0.267], ["H", 0.6667, 0.6667, 0.267], ["H", 0.6667, 0.1667, 0.267], ["H", 0.8333, 0.5, 0.267], ["H", 0.0, 0.8333, 0.267], ["H", 1.0, 0.3333, 0.267], ["O", 0.0885, 0.1286, 0.8763], ["O", 0.2425, 0.4125, 0.8466], ["O", 0.7431, 0.5525, 0.7637], ["Hf", 0.9561, 0.8854, 0.8148], ["Hf", 0.8363, 0.4915, 0.9379], ["Be", 0.7185, 0.0102, 0.9376], ["Be", 0.0495, 0.9645, 0.882], ["O", 0.1846, 0.8395, 0.9577], ["O", 0.3162, 0.4288, 0.7712], ["O", 0.6293, 0.1382, 0.7526], ["Hf", 0.3179, 0.1025, 0.7926], ["Be", 0.2416, 0.89, 0.7402], ["O", 0.173, 0.1329, 0.7748], ["Be", 0.3674, 0.0095, 0.8983], ["O", 0.1528, 0.3604, 0.6618], ["O", 0.4558, 0.9524, 0.6629], ["O", 0.0124, 0.653, 0.7084], ["Hf", 0.3222, 0.0026, 0.6861], ["Be", 0.4692, 0.1209, 0.9461], ["O", 0.473, 0.4533, 0.6635], ["O", 0.5733, 0.9119, 0.7805], ["O", 0.3356, 0.6146, 0.715], ["O", 0.9544, 0.2288, 0.7801], ["O", 0.4835, 0.1688, 0.9125], ["O", 0.7685, 0.528, 0.8621], ["Hf", 0.6531, 0.3338, 0.8826], ["O", 0.7702, 0.7371, 0.8242], ["O", 0.4676, 0.4857, 0.9596], ["O", 0.3928, 0.1934, 0.9612], ["O", 0.1707, 0.8832, 0.8114], ["O", 0.9581, 0.9601, 0.6651], ["O", 0.8732, 0.1361, 0.9262], ["Be", 0.4832, 0.1406, 0.7453], ["O", 0.3779, 0.1801, 0.6624], ["Be", 0.6009, 0.0084, 0.8078], ["Be", 0.9952, 0.3209, 0.6665], ["O", 0.0045, 0.8448, 0.8575], ["O", 0.769, 0.1212, 0.8151], ["Hf", 0.8048, 0.7545, 0.7543], ["Hf", 0.1969, 0.8423, 0.8532], ["O", 0.701, 0.3358, 0.9635], ["O", 0.6584, 0.1944, 0.858], ["Be", 0.7274, 0.0996, 0.8495], ["Hf", 0.0302, 0.8389, 0.9338], ["O", 0.9312, 0.9419, 0.9075], ["Be", 0.8278, 0.5045, 0.7826], ["O", 0.3709, 0.8746, 0.9106], ["O", 0.9688, 0.0667, 0.8244], ["O", 0.522, 0.4671, 0.8129], ["Be", 0.971, 0.1192, 0.8553], ["Hf", 0.8192, 0.9978, 0.6913], ["Be", 0.3413, 0.8467, 0.945], ["O", 0.3527, 0.0085, 0.7585], ["O", 0.7644, 0.3831, 0.7095], ["O", 0.7152, 0.9964, 0.9712], ["O", 0.8728, 0.1651, 0.6618], ["Hf", 0.4582, 0.3516, 0.9309], ["O", 0.0382, 0.6243, 0.8576], ["O", 0.3818, 0.0061, 0.8635], ["O", 0.8592, 0.6344, 0.6633], ["Hf", 0.5487, 0.3419, 0.69], ["Hf", 0.511, 0.4687, 0.7679], ["O", 0.7869, 0.3446, 0.7845], ["O", 0.8153, 0.9204, 0.7814], ["Be", 0.8849, 0.2872, 0.8048], ["O", 0.6248, 0.9197, 0.7197], ["O", 0.8483, 0.8374, 0.7139], ["O", 0.1971, 0.2954, 0.7158], ["Hf", 0.187, 0.5072, 0.9364], ["O", 0.501, 0.2652, 0.7714], ["Be", 0.6009, 0.9826, 0.7495], ["Hf", 0.4745, 0.8052, 0.8802], ["Hf", 0.8345, 0.2937, 0.7383], ["Be", 0.8941, 0.2568, 0.9013], ["O", 0.9824, 0.4011, 0.8312], ["O", 0.326, 0.8428, 0.7124], ["O", 0.6868, 0.3659, 0.6588], ["O", 0.1586, 0.8676, 0.6597], ["O", 0.6039, 0.6869, 0.7664], ["O", 0.0444, 0.433, 0.7413], ["Hf", 0.1392, 0.2799, 0.7573], ["Hf", 0.3238, 0.454, 0.691], ["O", 0.6553, 0.9185, 0.9095], ["Hf", 0.1555, 0.5112, 0.8634], ["O", 0.8477, 0.1154, 0.8723], ["O", 0.4946, 0.4448, 0.7202], ["O", 0.4657, 0.9925, 0.9601], ["O", 0.8759, 0.1561, 0.7202], ["Be", 0.6477, 0.8302, 0.7804], ["O", 0.2745, 0.2851, 0.9107], ["O", 0.9627, 0.4435, 0.6631], ["O", 0.0492, 0.0209, 0.9585], ["O", 0.3712, 0.6443, 0.661], ["O", 0.2863, 0.1509, 0.8335], ["O", 0.0186, 0.5028, 0.9571], ["O", 0.8761, 0.6778, 0.9608], ["O", 0.9502, 0.6662, 0.908], ["Be", 0.0743, 0.7486, 0.7851], ["O", 0.1616, 0.937, 0.7153], ["O", 0.6558, 0.864, 0.6647], ["O", 0.2936, 0.7229, 0.8518], ["O", 0.3186, 0.6884, 0.9589], ["O", 0.8178, 0.3464, 0.9059], ["O", 0.984, 0.8193, 0.7746], ["O", 0.1701, 0.7468, 0.7599], ["Be", 0.9193, 0.6412, 0.8737], ["O", 0.5206, 0.1006, 0.809], ["Hf", 0.0701, 0.1594, 0.9255], ["Be", 0.9737, 0.5341, 0.828], ["Be", 0.6182, 0.2213, 0.7845], ["Hf", 0.1565, 0.6273, 0.7269], ["O", 0.1497, 0.3267, 0.9576], ["Be", 0.8752, 0.0817, 0.7979], ["Hf", 0.9913, 0.8044, 0.6884], ["O", 0.4944, 0.3801, 0.8741], ["O", 0.5743, 0.9498, 0.846], ["Hf", 0.4672, 0.8063, 0.69], ["O", 0.9603, 0.6048, 0.8005], ["O", 0.5437, 0.6784, 0.869], ["O", 0.6596, 0.4627, 0.9186], ["O", 0.1755, 0.95, 0.8996], ["Be", 0.5175, 0.0698, 0.8442], ["Be", 0.8366, 0.4623, 0.6764], ["O", 0.0602, 0.3672, 0.9009], ["Hf", 0.6218, 0.5804, 0.8466], ["Be", 0.8115, 0.9956, 0.8985], ["O", 0.4688, 0.1624, 0.7121], ["O", 0.29, 0.5995, 0.8998], ["Hf", 0.2913, 0.2803, 0.8622]]}, "structure_after_r2scan": {"lattice_angstrom": [[9.567, 5.524, 0.0], [-9.567, 5.524, 0.0], [0.0, 0.0, 45.12]], "sites_fractional": [["Ga", 0.9952, 0.4936, 0.6225], ["Ga", 0.1633, 0.8338, 0.6196], ["Ga", 0.9952, 0.9943, 0.6242], ["Ga", 0.1666, 0.3333, 0.6209], ["Ga", 0.3356, 0.6609, 0.6216], ["Ga", 0.3374, 0.1686, 0.6213], ["Ga", 0.4965, 0.4948, 0.6219], ["Ga", 0.6631, 0.8326, 0.6236], ["Ga", 0.4946, 0.993, 0.622], ["Ga", 0.6695, 0.3348, 0.6198], ["Ga", 0.8315, 0.6632, 0.6217], ["Ga", 0.833, 0.1607, 0.6216], ["N", 0.1657, 0.6632, 0.6096], ["N", 0.3335, 0.0001, 0.6069], ["N", 0.1649, 0.1628, 0.6095], ["N", 0.3326, 0.4952, 0.6064], ["N", 0.4986, 0.8307, 0.6072], ["N", 0.5022, 0.3331, 0.6065], ["N", 0.6626, 0.6651, 0.6092], ["N", 0.8308, 0.9946, 0.6078], ["N", 0.6646, 0.1618, 0.609], ["N", 0.8358, 0.4999, 0.6064], ["N", 0.9959, 0.8322, 0.6067], ["N", 0.9978, 0.3294, 0.6068], ["Ga", 0.1664, 0.6656, 0.565], ["Ga", 0.334, 0.0005, 0.5641], ["Ga", 0.1658, 0.1655, 0.5652], ["Ga", 0.3335, 0.4993, 0.5639], ["Ga", 0.5004, 0.8332, 0.5644], ["Ga", 0.5002, 0.3337, 0.5639], ["Ga", 0.666, 0.6669, 0.5652], ["Ga", 0.8331, 0.9988, 0.5648], ["Ga", 0.6664, 0.1656, 0.5648], ["Ga", 0.8344, 0.5007, 0.5639], ["Ga", 0.9989, 0.8336, 0.5642], ["Ga", 0.9997, 0.333, 0.5642], ["N", 0.0, 0.5, 0.5501], ["N", 0.1667, 0.8333, 0.5501], ["N", 0.0, 0.0, 0.5501], ["N", 0.1667, 0.3333, 0.5501], ["N", 0.3333, 0.6667, 0.5501], ["N", 0.3333, 0.1667, 0.5501], ["N", 0.5, 0.5, 0.5501], ["N", 0.6667, 0.8333, 0.5501], ["N", 0.5, 0.0, 0.5501], ["N", 0.6667, 0.3333, 0.5501], ["N", 0.8333, 0.6667, 0.5501], ["N", 0.8333, 0.1667, 0.5501], ["Ga", 0.0, 0.5, 0.5067], ["Ga", 0.1667, 0.8333, 0.5067], ["Ga", 0.0, 0.0, 0.5067], ["Ga", 0.1667, 0.3333, 0.5067], ["Ga", 0.3333, 0.6667, 0.5067], ["Ga", 0.3333, 0.1667, 0.5067], ["Ga", 0.5, 0.5, 0.5067], ["Ga", 0.6667, 0.8333, 0.5067], ["Ga", 0.5, 0.0, 0.5067], ["Ga", 0.6667, 0.3333, 0.5067], ["Ga", 0.8333, 0.6667, 0.5067], ["Ga", 0.8333, 0.1667, 0.5067], ["N", 0.1667, 0.6667, 0.4925], ["N", 0.3333, 1.0, 0.4925], ["N", 0.1667, 0.1667, 0.4925], ["N", 0.3333, 0.5, 0.4925], ["N", 0.5, 0.8333, 0.4925], ["N", 0.5, 0.3333, 0.4925], ["N", 0.6667, 0.6667, 0.4925], ["N", 0.8333, 1.0, 0.4925], ["N", 0.6667, 0.1667, 0.4925], ["N", 0.8333, 0.5, 0.4925], ["N", 0.0, 0.8333, 0.4925], ["N", 1.0, 0.3333, 0.4925], ["Ga", 0.1667, 0.6667, 0.4492], ["Ga", 0.3333, 1.0, 0.4492], ["Ga", 0.1667, 0.1667, 0.4492], ["Ga", 0.3333, 0.5, 0.4492], ["Ga", 0.5, 0.8333, 0.4492], ["Ga", 0.5, 0.3333, 0.4492], ["Ga", 0.6667, 0.6667, 0.4492], ["Ga", 0.8333, 1.0, 0.4492], ["Ga", 0.6667, 0.1667, 0.4492], ["Ga", 0.8333, 0.5, 0.4492], ["Ga", 0.0, 0.8333, 0.4492], ["Ga", 1.0, 0.3333, 0.4492], ["N", 0.0, 0.5, 0.435], ["N", 0.1667, 0.8333, 0.435], ["N", 0.0, 0.0, 0.435], ["N", 0.1667, 0.3333, 0.435], ["N", 0.3333, 0.6667, 0.435], ["N", 0.3333, 0.1667, 0.435], ["N", 0.5, 0.5, 0.435], ["N", 0.6667, 0.8333, 0.435], ["N", 0.5, 0.0, 0.435], ["N", 0.6667, 0.3333, 0.435], ["N", 0.8333, 0.6667, 0.435], ["N", 0.8333, 0.1667, 0.435], ["Ga", 0.0, 0.5, 0.3916], ["Ga", 0.1667, 0.8333, 0.3916], ["Ga", 0.0, 0.0, 0.3916], ["Ga", 0.1667, 0.3333, 0.3916], ["Ga", 0.3333, 0.6667, 0.3916], ["Ga", 0.3333, 0.1667, 0.3916], ["Ga", 0.5, 0.5, 0.3916], ["Ga", 0.6667, 0.8333, 0.3916], ["Ga", 0.5, 0.0, 0.3916], ["Ga", 0.6667, 0.3333, 0.3916], ["Ga", 0.8333, 0.6667, 0.3916], ["Ga", 0.8333, 0.1667, 0.3916], ["N", 0.1667, 0.6667, 0.3774], ["N", 0.3333, 1.0, 0.3774], ["N", 0.1667, 0.1667, 0.3774], ["N", 0.3333, 0.5, 0.3774], ["N", 0.5, 0.8333, 0.3774], ["N", 0.5, 0.3333, 0.3774], ["N", 0.6667, 0.6667, 0.3774], ["N", 0.8333, 1.0, 0.3774], ["N", 0.6667, 0.1667, 0.3774], ["N", 0.8333, 0.5, 0.3774], ["N", 0.0, 0.8333, 0.3774], ["N", 1.0, 0.3333, 0.3774], ["H", 0.3333, 1.0, 0.3548], ["H", 0.1667, 0.1667, 0.3548], ["H", 0.3333, 0.5, 0.3548], ["H", 0.5, 0.8333, 0.3548], ["H", 0.6667, 0.6667, 0.3548], ["H", 0.6667, 0.1667, 0.3548], ["H", 0.8333, 0.5, 0.3548], ["H", 0.0, 0.8333, 0.3548], ["H", 1.0, 0.3333, 0.3548], ["Ga", 0.0012, 0.5004, 0.9994], ["Ga", 0.1695, 0.8357, 0.9993], ["Ga", 0.0097, 0.0056, 0.0005], ["Ga", 0.164, 0.3324, 0.9993], ["Ga", 0.333, 0.6721, 0.9991], ["Ga", 0.3423, 0.1733, 0.0011], ["Ga", 0.4977, 0.5046, 0.9994], ["Ga", 0.674, 0.8531, 0.0004], ["Ga", 0.4989, 0.0008, 0.999], ["Ga", 0.6699, 0.3351, 0.0026], ["Ga", 0.8368, 0.672, 0.0009], ["Ga", 0.8203, 0.1497, 0.0004], ["N", 0.1655, 0.6675, 0.0141], ["N", 0.333, 0.0021, 0.0147], ["N", 0.1743, 0.1733, 0.0138], ["N", 0.3283, 0.5026, 0.0135], ["N", 0.4993, 0.8349, 0.0139], ["N", 0.5057, 0.3426, 0.0152], ["N", 0.6678, 0.6761, 0.0118], ["N", 0.8465, 0.0025, 0.0167], ["N", 0.6637, 0.1637, 0.0151], ["N", 0.8385, 0.5055, 0.0148], ["N", 0.0049, 0.8377, 0.0142], ["N", 0.992, 0.3267, 0.0122], ["Ga", 0.1665, 0.667, 0.0572], ["Ga", 0.3332, 1.0, 0.0574], ["Ga", 0.1677, 0.1677, 0.0574], ["Ga", 0.3324, 0.5005, 0.057], ["Ga", 0.4993, 0.8334, 0.0573], ["Ga", 0.5006, 0.3347, 0.0579], ["Ga", 0.6667, 0.6681, 0.0566], ["Ga", 0.8354, 0.0003, 0.0588], ["Ga", 0.6658, 0.1655, 0.0579], ["Ga", 0.8347, 0.501, 0.0577], ["Ga", 0.0013, 0.8343, 0.0574], ["Ga", 0.9985, 0.3321, 0.0567], ["N", 0.0, 0.5, 0.0717], ["N", 0.1667, 0.8333, 0.0717], ["N", 0.0, 0.0, 0.0717], ["N", 0.1667, 0.3333, 0.0717], ["N", 0.3333, 0.6667, 0.0717], ["N", 0.3333, 0.1667, 0.0717], ["N", 0.5, 0.5, 0.0717], ["N", 0.6667, 0.8333, 0.0717], ["N", 0.5, 0.0, 0.0717], ["N", 0.6667, 0.3333, 0.0717], ["N", 0.8333, 0.6667, 0.0717], ["N", 0.8333, 0.1667, 0.0717], ["Ga", 0.0, 0.5, 0.1151], ["Ga", 0.1667, 0.8333, 0.1151], ["Ga", 0.0, 0.0, 0.1151], ["Ga", 0.1667, 0.3333, 0.1151], ["Ga", 0.3333, 0.6667, 0.1151], ["Ga", 0.3333, 0.1667, 0.1151], ["Ga", 0.5, 0.5, 0.1151], ["Ga", 0.6667, 0.8333, 0.1151], ["Ga", 0.5, 0.0, 0.1151], ["Ga", 0.6667, 0.3333, 0.1151], ["Ga", 0.8333, 0.6667, 0.1151], ["Ga", 0.8333, 0.1667, 0.1151], ["N", 0.1667, 0.6667, 0.1293], ["N", 0.3333, 1.0, 0.1293], ["N", 0.1667, 0.1667, 0.1293], ["N", 0.3333, 0.5, 0.1293], ["N", 0.5, 0.8333, 0.1293], ["N", 0.5, 0.3333, 0.1293], ["N", 0.6667, 0.6667, 0.1293], ["N", 0.8333, 1.0, 0.1293], ["N", 0.6667, 0.1667, 0.1293], ["N", 0.8333, 0.5, 0.1293], ["N", 0.0, 0.8333, 0.1293], ["N", 1.0, 0.3333, 0.1293], ["Ga", 0.1667, 0.6667, 0.1727], ["Ga", 0.3333, 1.0, 0.1727], ["Ga", 0.1667, 0.1667, 0.1727], ["Ga", 0.3333, 0.5, 0.1727], ["Ga", 0.5, 0.8333, 0.1727], ["Ga", 0.5, 0.3333, 0.1727], ["Ga", 0.6667, 0.6667, 0.1727], ["Ga", 0.8333, 1.0, 0.1727], ["Ga", 0.6667, 0.1667, 0.1727], ["Ga", 0.8333, 0.5, 0.1727], ["Ga", 0.0, 0.8333, 0.1727], ["Ga", 1.0, 0.3333, 0.1727], ["N", 0.0, 0.5, 0.1869], ["N", 0.1667, 0.8333, 0.1869], ["N", 0.0, 0.0, 0.1869], ["N", 0.1667, 0.3333, 0.1869], ["N", 0.3333, 0.6667, 0.1869], ["N", 0.3333, 0.1667, 0.1869], ["N", 0.5, 0.5, 0.1869], ["N", 0.6667, 0.8333, 0.1869], ["N", 0.5, 0.0, 0.1869], ["N", 0.6667, 0.3333, 0.1869], ["N", 0.8333, 0.6667, 0.1869], ["N", 0.8333, 0.1667, 0.1869], ["Ga", 0.0, 0.5, 0.2302], ["Ga", 0.1667, 0.8333, 0.2302], ["Ga", 0.0, 0.0, 0.2302], ["Ga", 0.1667, 0.3333, 0.2302], ["Ga", 0.3333, 0.6667, 0.2302], ["Ga", 0.3333, 0.1667, 0.2302], ["Ga", 0.5, 0.5, 0.2302], ["Ga", 0.6667, 0.8333, 0.2302], ["Ga", 0.5, 0.0, 0.2302], ["Ga", 0.6667, 0.3333, 0.2302], ["Ga", 0.8333, 0.6667, 0.2302], ["Ga", 0.8333, 0.1667, 0.2302], ["N", 0.1667, 0.6667, 0.2444], ["N", 0.3333, 1.0, 0.2444], ["N", 0.1667, 0.1667, 0.2444], ["N", 0.3333, 0.5, 0.2444], ["N", 0.5, 0.8333, 0.2444], ["N", 0.5, 0.3333, 0.2444], ["N", 0.6667, 0.6667, 0.2444], ["N", 0.8333, 1.0, 0.2444], ["N", 0.6667, 0.1667, 0.2444], ["N", 0.8333, 0.5, 0.2444], ["N", 0.0, 0.8333, 0.2444], ["N", 1.0, 0.3333, 0.2444], ["H", 0.3333, 1.0, 0.267], ["H", 0.1667, 0.1667, 0.267], ["H", 0.3333, 0.5, 0.267], ["H", 0.5, 0.8333, 0.267], ["H", 0.6667, 0.6667, 0.267], ["H", 0.6667, 0.1667, 0.267], ["H", 0.8333, 0.5, 0.267], ["H", 0.0, 0.8333, 0.267], ["H", 1.0, 0.3333, 0.267], ["O", 0.0844, 0.14, 0.876], ["O", 0.2413, 0.419, 0.8455], ["O", 0.7398, 0.5564, 0.7623], ["Hf", 0.9611, 0.8997, 0.8144], ["Hf", 0.8302, 0.4908, 0.9382], ["Be", 0.7178, 0.0149, 0.9373], ["Be", 0.0541, 0.9793, 0.8823], ["O", 0.1758, 0.8382, 0.9577], ["O", 0.3085, 0.4155, 0.7711], ["O", 0.6246, 0.1359, 0.7532], ["Hf", 0.3107, 0.1052, 0.7905], ["Be", 0.2375, 0.8901, 0.7392], ["O", 0.1526, 0.1196, 0.7737], ["Be", 0.3448, 0.0112, 0.8983], ["O", 0.1548, 0.36, 0.6614], ["O", 0.4539, 0.9535, 0.6625], ["O", 0.018, 0.6508, 0.7041], ["Hf", 0.3196, 0.0034, 0.6863], ["Be", 0.4585, 0.1205, 0.9454], ["O", 0.4687, 0.4526, 0.6622], ["O", 0.5591, 0.9071, 0.7809], ["O", 0.335, 0.617, 0.7148], ["O", 0.9411, 0.2277, 0.7798], ["O", 0.4734, 0.171, 0.9121], ["O", 0.7647, 0.5227, 0.8623], ["Hf", 0.6421, 0.3305, 0.8831], ["O", 0.783, 0.7481, 0.8274], ["O", 0.4635, 0.4894, 0.9597], ["O", 0.3853, 0.1953, 0.961], ["O", 0.1728, 0.8866, 0.8074], ["O", 0.9627, 0.9693, 0.6651], ["O", 0.8736, 0.1396, 0.9257], ["Be", 0.4825, 0.143, 0.7445], ["O", 0.3773, 0.1816, 0.6617], ["Be", 0.5867, 0.0055, 0.8081], ["Be", 0.9983, 0.317, 0.6667], ["O", 0.0366, 0.8819, 0.8557], ["O", 0.7558, 0.1194, 0.8152], ["Hf", 0.7972, 0.7583, 0.7543], ["Hf", 0.1963, 0.8395, 0.848], ["O", 0.6968, 0.3341, 0.9633], ["O", 0.6453, 0.1936, 0.8577], ["Be", 0.715, 0.099, 0.8498], ["Hf", 0.0222, 0.8409, 0.9337], ["O", 0.9226, 0.9434, 0.9057], ["Be", 0.8205, 0.5046, 0.7818], ["O", 0.3519, 0.8755, 0.9095], ["O", 0.9615, 0.075, 0.8243], ["O", 0.5328, 0.4823, 0.8123], ["Be", 0.9646, 0.1267, 0.8552], ["Hf", 0.8216, 0.9965, 0.6915], ["Be", 0.3298, 0.8477, 0.9442], ["O", 0.3499, 0.011, 0.7569], ["O", 0.7765, 0.3664, 0.7109], ["O", 0.713, 0.9985, 0.9708], ["O", 0.8714, 0.1647, 0.6622], ["Hf", 0.4516, 0.3551, 0.9309], ["O", 0.0334, 0.6269, 0.8561], ["O", 0.3612, 0.0105, 0.8629], ["O", 0.8454, 0.6611, 0.6613], ["Hf", 0.5402, 0.3421, 0.6884], ["Hf", 0.5069, 0.4706, 0.7676], ["O", 0.7777, 0.3448, 0.7855], ["O", 0.8042, 0.9207, 0.7821], ["Be", 0.8729, 0.2868, 0.8056], ["O", 0.6226, 0.9228, 0.7201], ["O", 0.8468, 0.8373, 0.7138], ["O", 0.198, 0.2966, 0.7154], ["Hf", 0.1831, 0.5059, 0.9356], ["O", 0.4968, 0.2673, 0.7704], ["Be", 0.5892, 0.9787, 0.75], ["Hf", 0.4673, 0.8044, 0.8808], ["Hf", 0.8381, 0.2804, 0.7412], ["Be", 0.8902, 0.2605, 0.9011], ["O", 0.9742, 0.4, 0.831], ["O", 0.3243, 0.844, 0.7119], ["O", 0.6895, 0.3647, 0.6601], ["O", 0.1574, 0.8739, 0.6589], ["O", 0.5947, 0.6872, 0.766], ["O", 0.0473, 0.4314, 0.741], ["Hf", 0.1289, 0.2739, 0.756], ["Hf", 0.325, 0.4573, 0.6912], ["O", 0.65, 0.9241, 0.9094], ["Hf", 0.1519, 0.5136, 0.8625], ["O", 0.8389, 0.1191, 0.872], ["O", 0.4924, 0.448, 0.719], ["O", 0.4579, 0.993, 0.9592], ["O", 0.8896, 0.151, 0.7219], ["Be", 0.6369, 0.8288, 0.7807], ["O", 0.2712, 0.2986, 0.9104], ["O", 0.9612, 0.4354, 0.6625], ["O", 0.0336, 0.0147, 0.9589], ["O", 0.3727, 0.647, 0.6607], ["O", 0.286, 0.1682, 0.8305], ["O", 0.0146, 0.5022, 0.9568], ["O", 0.8685, 0.6769, 0.9606], ["O", 0.9502, 0.6675, 0.9076], ["Be", 0.0653, 0.7488, 0.7831], ["O", 0.16, 0.9392, 0.7148], ["O", 0.6556, 0.8661, 0.6645], ["O", 0.2919, 0.7208, 0.8502], ["O", 0.313, 0.6885, 0.958], ["O", 0.8115, 0.348, 0.9056], ["O", 0.9743, 0.8195, 0.7745], ["O", 0.1601, 0.7465, 0.7581], ["Be", 0.9125, 0.6189, 0.8752], ["O", 0.5081, 0.0991, 0.809], ["Hf", 0.0693, 0.1565, 0.9251], ["Be", 0.9664, 0.533, 0.8268], ["Be", 0.6109, 0.2206, 0.7847], ["Hf", 0.1541, 0.6262, 0.7261], ["O", 0.1451, 0.3253, 0.9574], ["Be", 0.8627, 0.081, 0.7983], ["Hf", 0.9868, 0.8027, 0.6876], ["O", 0.4909, 0.3858, 0.8736], ["O", 0.559, 0.9504, 0.8465], ["Hf", 0.4674, 0.8094, 0.69], ["O", 0.9569, 0.6041, 0.799], ["O", 0.5425, 0.6847, 0.8684], ["O", 0.6541, 0.464, 0.9191], ["O", 0.1733, 0.9857, 0.9055], ["Be", 0.5029, 0.0708, 0.8443], ["Be", 0.8282, 0.4159, 0.679], ["O", 0.0548, 0.3762, 0.9], ["Hf", 0.6254, 0.5871, 0.8471], ["Be", 0.8069, 0.9986, 0.8979], ["O", 0.4698, 0.1666, 0.7112], ["O", 0.2877, 0.6038, 0.8991], ["Hf", 0.2878, 0.2866, 0.8614]]}, "definitions": "The barrier for holes is the channel's valence edge less the insulator's, and that for electrons is the insulator's conduction edge less the channel's. By our own rule, the glass's valence edge passes over one filled level for every 20 anions, which in oxides usually puts it 0.2 to 0.7 eV under the highest, and with nitrogen can put it further. Its conduction edge passes over up to as many empty levels that are spread over fewer than ten atoms.", "run_times": ["r²SCAN and HSE06 on the channel's crystal (4 atoms): 11 s on 16 vCPUs (Intel Xeon).", "melt, quench and vibrations of the glass with PET-MAD, 6 runs (115 atoms): 3,082 to 3,896 s each on 4 vCPUs (AMD EPYC).", "r²SCAN relaxation of the glass in the DFT code, 6 runs (115 atoms): 161 to 520 s each on 16 vCPUs (AMD EPYC, Intel Xeon).", "levels of the glass in the DFT code, once with HSE06 and twice with dielectric-dependent PBE0, 6 runs (115 atoms): 367 to 739 s each on 16 vCPUs (AMD EPYC, Intel Xeon).", "melt and quench of the insulator on the channel with PET-MAD, 10 runs (297 atoms): 761 to 1,941 s each on 16 vCPUs (AMD EPYC, Intel Xeon).", "r²SCAN relaxation of the stack in the DFT code, 10 runs (387 atoms): 468 to 1,566 s each on 16 vCPUs (AMD EPYC, Intel Xeon)."]}